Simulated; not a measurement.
{"formula": "LaNb2O6Cl", "space_group": "Pnma", "property": "spin–orbit splittings at the band edges", "method": {"name": "r²SCAN with spin–orbit coupling", "program": "dft", "known_error": "In our tests on 11 semiconductors with no atom heavier than tellurium, r²SCAN's split-off energies were typically 5% under the measured ones (in Carrier and Wei, arXiv:cond-mat/0403409), while its gaps are usually too narrow, and its spin splittings have had only one test against measurement (Sakano et al., arXiv:1205.3005)."}, "notes": ["The bands, and so the gap, were made self-consistent with spin–orbit coupling, with no atom moved.", "The crystal has an inversion, which with time reversal keeps every level twofold, so no band's spins are split.", "The remaining notes are on the crystal's structure and ground state.", "In a wide-gap oxide of Ti, V, Nb, Ta, Mo or W, the gap in r²SCAN is typically 0 to 15% below the measured edge of absorption, by our tests."], "values": {"r²SCAN_gap_without_the_coupling_eV": 3.23, "r²SCAN_gap_with_the_coupling_eV": 3.22, "valence_top_at": "Γ", "conduction_bottom_at": "Γ", "valence_spin_splitting_meV": 0, "valence_spin_splitting_coefficient_α_eV_Å": 0, "conduction_spin_splitting_meV": 0, "conduction_spin_splitting_coefficient_α_eV_Å": 0}, "structure": {"cell": {"a": 9.814, "b": 7.314, "c": 8.386}, "sites": [["La", "4c", 0.179, 0.25, 0.31], ["Nb", "4a", 0, 0, 0], ["Nb", "4c", 0.2627, 0.25, 0.7661], ["O", "4c", 0.1685, 0.25, 0.5861], ["O", "4c", 0.4957, 0.25, 0.4203], ["O", "8d", 0.1053, 0.5561, 0.1971], ["O", "8d", 0.1726, 0.0488, 0.884], ["Cl", "4c", 0.3944, 0.25, 0.0699]], "relaxed_in": "r²SCAN", "starting_structure": "a calculated one from the Materials Project"}, "ground_state": {"method": "r²SCAN", "program": "dft", "energy_above_hull_meV_per_atom": 5, "magnetic_order": "none"}, "notes_on_the_results": {"notes": ["Without the coupling, neither edge is a threefold level that lies clear of the other bands, so no split-off energy is given."]}, "run_times": {"this_property": ["r²SCAN+SOC single point with band energies (40 atoms, 16 k-points, with a search for the band edges over many further k-points): 47 s on 16 vCPUs (AMD EPYC)."]}}